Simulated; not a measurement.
{"material": "amorphous Al₆₅Ge₂₂P₈Si₅ oxide", "family": "silicate glasses and oxynitrides", "design": {"base": "Al", "second": "Si", "second_percent": 5, "third": "P", "third_percent": 8, "fourth": "Ge", "fourth_percent": 22, "nitrogen": 0}, "nominal_atomic_percent": {"Al": 23.94, "Ge": 8.1, "O": 63.17, "P": 2.95, "Si": 1.84}, "method": "The learned potential PET-MAD-S 1.6 cooled 6 melts of about 100 atoms (starting temperature 2900 to 4000 K) at 65 to 87 K/ps, with its pressure corrected to DFT's, to 45% of their starting temperature, and then to 300 K in a few ps. r²SCAN+rVV10 then relaxed each glass's atoms and volume at 0 K. Springs kept the hot anions from pairing. So fast a quench leaves more disorder than a real glass has, and the composition may really crystallise or unmix. VASP then calculated the cells in r²SCAN+rVV10 at one k-point, without spin. A cell counts as relaxed if no force is over 0.15 eV/Å. A learned potential proposes how the ions follow a strain or a field, and directions in which it slides are pinned. That can leave one cell's modulus a fifth too high. The moduli are Voigt's averages, an upper bound. Neighbours are counted within 1.32 times the cation's usual distance to its three nearest anions, and their means are over the cations. The mean bond length averages each kind of bond's median. The formation energy is from the elements' crystals and molecules, whose runs had their own cutoff and k-meshes, with no correction. The electrons' responses are plain r²SCAN's. The spectrum is of independent electrons on a finer mesh, with the empty bands raised by HSE06's shift. Tauc's line is fitted where α is 30,000 to 100,000 per cm, and no gap is given where it ends well below the cells' lowest transitions. The index is at 633 nm, from ε∞ in a finite field, with that spectrum's dispersion.", "check_against_measurements": {"summary": "Against measurements on dense films and bulk glasses of oxides and oxynitrides, this method's mean error, and its root-mean-square error in a change, were: density 1% low and 5% (45 cases); Young's modulus 18% low and 21% (29 cases); index 1% high and 3% (34 cases); dielectric constant κ 3% low and 37% (76 cases); Tauc gap 13% low and 23% (31 cases, and 1 with no value). Over amorphous materials of all sorts, they were 1% high and 2% for 50 bond lengths, and 1% high and 13% for 53 coordination numbers. No formation energy or thermal conductivity was compared.", "properties": {"density": {"bar": "met", "least_change_taken_as_resolved": "12%"}, "Young's modulus": {"bar": "missed, with an error in a change of 21% (23% among films), against a bar of 11% and 64% for predicting no change", "least_change_taken_as_resolved": "26%"}, "refractive index": {"bar": "missed, with an error in a change of 4.1% among films, against a bar of 3.5% and 19% for predicting no change", "least_change_taken_as_resolved": "7%"}, "dielectric constant κ": {"bar": "missed, with an error in a change of 37% (45% among films), against a bar of 15% and 90% for predicting no change", "least_change_taken_as_resolved": "45%"}, "Tauc gap": {"bar": "missed, with an error in a change of 23%, against a bar of 9% and 39% for predicting no change", "least_change_taken_as_resolved": "26%"}, "mean bond length": {"bar": "missed, with an error in a change of 2.7% among films, against a bar of 2% and 22% for predicting no change", "least_change_taken_as_resolved": "4%"}, "mean coordination number": {"bar": "missed, with an error in a change of 13% (15% among films), against a bar of 10% and 69% for predicting no change", "least_change_taken_as_resolved": "17%"}}}, "density_g_per_cm3": {"mean": 3.386, "standard_error": 0.025, "cells": 6}, "youngs_modulus_gpa": {"mean": 118.825, "standard_error": 2.539, "cells": 6}, "refractive_index": {"mean": 1.666, "standard_error": 0.005, "cells": 4}, "static_dielectric_constant": {"mean": 7.83, "standard_error": 0.109, "cells": 4}, "tauc_gap_ev": {"mean": 5.475, "standard_error": 0.157, "cells": 4}, "mean_coordination": {"mean": 4.532, "standard_error": 0.044, "cells": 6}, "mean_bond_length_angstrom": {"mean": 1.782, "standard_error": 0.003, "cells": 6}, "formation_energy_ev_per_atom": {"mean": -2.761, "standard_error": 0.008, "cells": 6}, "reuss_lower_bound_on_youngs_modulus_gpa": 109.42, "neighbours": {"Al": {"O": {"number": 4.639, "median_distance_angstrom": 1.816}}, "Ge": {"O": {"number": 4.531, "median_distance_angstrom": 1.795}}, "O": {"Al": {"number": 1.753, "median_distance_angstrom": 1.816}, "Ge": {"number": 0.583, "median_distance_angstrom": 1.795}, "P": {"number": 0.189, "median_distance_angstrom": 1.523}, "Si": {"number": 0.115, "median_distance_angstrom": 1.629}}, "P": {"O": {"number": 4.0, "median_distance_angstrom": 1.523}}, "Si": {"O": {"number": 4.0, "median_distance_angstrom": 1.629}}}, "spectrum": {"note": "Near and below the gap it includes the defect states that so fast a quench leaves.", "photon_energy_ev": [4.5, 5.0, 5.5, 6.0, 6.5, 7.0, 7.5, 8.0, 8.5], "epsilon_2": [0.003, 0.002, 0.025, 0.111, 0.316, 0.581, 0.762, 0.86, 0.966]}, "notes_on_the_results": {"remarks": ["HSE06's highest filled and lowest empty levels at Γ, which may be a defect's, lie 5.29, 5.26, 5.17, 4.49 eV apart in the cells. It puts the six levels on each side of the gap 1.31 eV further apart, on average, than r²SCAN does.", "Tauc's line is fitted to the cells' mean r²SCAN spectrum of independent electrons, raised by that much, where α is 30,000 to 100,000 cm⁻¹. α first reaches 10,000 cm⁻¹ at 5.80 eV and 100,000 cm⁻¹ at 6.90 eV.", "The cells' own indices are 1.662, 1.674, 1.654, 1.676, and those cells' mean density is 3.394 g/cm³."]}, "run_times": ["melt and quench on the learned potential PET-MAD-S 1.6 (with VASP's single points, to correct its pressure), 6 runs (98 to 103 atoms): 6,752 to 8,103 s each on 4 vCPUs (AMD EPYC).", "r²SCAN+rVV10 relaxation in VASP, 6 runs (98 to 103 atoms): 412 to 1,171 s each on 16 vCPUs (AMD EPYC, Intel Xeon).", "r²SCAN response to a field in VASP, 4 runs (98 to 103 atoms): 1,209 to 1,532 s each on 16 vCPUs (AMD EPYC, Intel Xeon).", "r²SCAN+rVV10 force constants in VASP, 4 runs (98 to 103 atoms): 884 to 2,025 s each on 16 vCPUs (AMD EPYC, Intel Xeon).", "r²SCAN+rVV10 elastic constants in VASP, 6 runs (98 to 103 atoms): 1,394 to 1,839 s each on 16 vCPUs (AMD EPYC, Intel Xeon).", "HSE06 levels in VASP, 4 runs (98 to 103 atoms): 186 to 255 s each on 16 vCPUs (AMD EPYC).", "r²SCAN optical spectrum in VASP, 4 runs (98 to 103 atoms): 450 to 914 s each on 16 vCPUs (AMD EPYC, Intel Xeon)."]}